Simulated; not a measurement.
{"formula": "Mg2PbBi2", "space_group": "P-3m1", "property": "Bader charges", "method": {"name": "r²SCAN+rVV10, with Bader's analysis of the density", "program": "our DFT code", "known_error": "In our tests on over 100 crystals, our DFT code's and VASP's mean charges of an element differed by 0.01 e in the median, and by about 0.3 e at most, in perchlorates, where our DFT code's match a calculation with all the electrons."}, "notes": ["A Bader charge is not an oxidation state: in a salt it's usually smaller, and in an alloy it also counts how the atoms share the space.", "Our own script averages the atoms' charges, and gives any maximum of the density on a bond between two like atoms of a non-metal or metalloid to those atoms.", "The values leave out spin–orbit coupling.", "The remaining notes are on the crystal's structure and ground state.", "Without spin–orbit coupling, the gap in r²SCAN+rVV10 of a compound of Pb, Bi or Po can be far wider than the real one, as it is in PbTe and Bi₂Te₃.", "With spin–orbit coupling a gap in r²SCAN+rVV10 is usually too narrow, so it needn't be nearer the real one than the gap without."], "values": {"mean_charges_e": {"Mg": 1.5, "Pb": 0.53, "Bi": -1.77}, "mean_basin_volumes_Å3": {"Mg": 8.7, "Pb": 29.9, "Bi": 53.1}}, "structure": {"cell": {"a": 4.805, "c": 7.684}, "sites": [["Mg", "2d", "1/3", "2/3", 0.3697], ["Pb", "1a", 0, 0, 0], ["Bi", "2d", "1/3", "2/3", 0.756]], "relaxed_in": "r²SCAN+rVV10", "starting_structure": "a calculated one, made by putting other elements into a structure from the Materials Project or the Crystallography Open Database and relaxing it with the learned potential PET-OMat"}, "ground_state": {"method": "r²SCAN+rVV10", "program": "our DFT code", "energy_above_hull_meV_per_atom": 0, "magnetic_order": "none"}, "run_times": {"this_property": ["Our DFT code, r²SCAN+rVV10 single point with Bader charges (5 atoms, 288 k-points): 16 s on 4 vCPUs (Intel Xeon)."]}}